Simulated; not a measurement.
{"formula": "ZrNb2Ga2", "space_group": "P4/mbm", "property": "orbital make-up of the electronic states", "method": {"name": "r²SCAN, with Löwdin's projections of the states", "program": "our DFT code", "known_error": "In our tests on 61 crystals, our DFT code and VASP agreed within 0.05 eV on a centre and 1 point on a share nine times in ten, but another choice of orbitals often changes a share by 10 to 60% of itself, and typically moves a centre by 0.1 eV, or by 0.3 for an early metal's d and 0.7 for a metal's p."}, "notes": ["Our DFT code projects the states on free atoms' orbitals, made orthogonal by Löwdin's method, and our own script averages over energy, so counts and shares are approximate.", "A shell's centre is the mean energy of the middle 80% of its filled states, over all its element's atoms, and its marks are the means around their 10% and 90% points. Its count includes its share of the bonds, so a formally empty shell has one too.", "Energies are from the Fermi level, and states are counted down to −17 eV. A shell may have gaps between its marks, so its centre is a mean and needn't be a level. Weight in a distant band can pull a mark far out, and the centre too.", "Densities of states are of both spins, and are converged to about 5%, except beside narrow peaks and in dips. Those at the Fermi level are averaged over about 0.1 eV, so beside a steep edge they take in its tail.", "The rest of the states lies in shells that aren't named, such as most elements' outer s, or in no orbital, as between the atoms. Most metals' empty p shells aren't projected on, so their neighbours' counts and shares take in part of that weight."], "structure": {"cell": {"a": 7.103, "c": 3.497}, "sites": [["Zr", "2a", 0, 0, 0], ["Nb", "4h", 0.1748, 0.6748, 0.5], ["Ga", "4g", 0.3765, 0.8765, 0]], "relaxed_in": "r²SCAN", "starting_structure": "a calculated one from the Open Quantum Materials Database"}, "values": {"filled_shells": {"Zr 4d": {"electrons_per_atom": 3.0, "centre_eV": -1.46, "lower_mark_eV": -4.3, "upper_mark_eV": -0.3}, "Nb 4d": {"electrons_per_atom": 4.3, "centre_eV": -1.62, "lower_mark_eV": -4.7, "upper_mark_eV": -0.4}, "Ga 4s": {"electrons_per_atom": 1.0, "centre_eV": -6.83, "lower_mark_eV": -8.7, "upper_mark_eV": -3.8}, "Ga 4p": {"electrons_per_atom": 2.3, "centre_eV": -2.52, "lower_mark_eV": -5.9, "upper_mark_eV": -1.0}}, "states_at_the_fermi_level_per_eV_per_atom": 0.61, "mean_states_per_eV_per_atom_in_ranges_from_the_fermi_level": {"−1.5 to 0 eV": 1.06, "−0.3 to 0 eV": 0.76, "0 to 0.3 eV": 0.52, "0 to 1.5 eV": 0.43}, "shares_at_the_fermi_level_percent": {"Nb 4d": 61, "Zr 4d": 25, "Ga 4p": 7, "the rest": 7}, "states_at_the_fermi_level_per_eV_per_atom_of_its_element": {"Zr 4d": 0.77, "Nb 4d": 0.93, "Ga 4s": 0.006, "Ga 4p": 0.11}}, "ground_state": {"method": "r²SCAN", "program": "our DFT code", "energy_above_hull_meV_per_atom": 51, "magnetic_order": "none"}, "notes_on_the_results": {"notes": ["Within 1.5 eV of the Fermi level the density of states, per eV and atom and averaged over about 0.1 eV, is highest (1.64) at −1.05 eV. It stays above half of that from −2.28 to −0.58 eV, which reaches beyond those 1.5 eV. Within 1.5 eV of the Fermi level it is lowest (0.29) at +0.75 eV."]}, "run_times": {"this_property": ["Our DFT code, r²SCAN single point with density of states (10 atoms, 250 k-points, 1,900-point k-mesh for the density of states): 18 s on 16 vCPUs (AMD EPYC)."]}}